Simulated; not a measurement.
{"formula": "Co2VGa", "space_group": "Fm-3m", "property": "relaxed structure and ground state", "method": {"name": "vdW-DF2", "program": "VASP 6.6.1", "in_general": "The crystal is relaxed with density functional theory in VASP, a plane-wave PAW code, using vdW-DF2, a nonlocal van der Waals functional, with spin. DFT starts from a learned potential's guess (PET-MAD or PET-OMat) where that lies near the starting structure, and from the starting structure too where the guess goes far. A few collinear magnetic orders are tried wherever a moment survives, and the relaxation keeps the starting symmetry unless such an order lowers it. All this is at 0 K, for perfectly ordered crystals, without zero-point energy, spin–orbit coupling or a Hubbard U. VASP gives the energies, forces and stresses, and our own optimiser moves the atoms and the cell, with the stress corrected for the finite cutoff.", "caveats": ["This functional's exchange is a GGA's, which makes a magnetic insulator's gap far too narrow, or closes it. In our test rev-vdW-DF2 gave NiCl₂ 1.0 eV, where HSE06 gave 4.2."]}, "notes": ["This functional's exchange is a GGA's, which makes a magnetic insulator's gap far too narrow, or closes it. In our test rev-vdW-DF2 gave NiCl₂ 1.0 eV, where HSE06 gave 4.2."], "values": {"volume_Å3_per_atom": 12.77, "density_g_per_cm3": 7.75, "formation_energy_eV_per_atom": -0.185, "band_gap_eV": 0.0, "magnetic_order": "ferromagnetic", "net_spin_moment_μB_per_formula_unit": 2.0, "largest_atomic_spin_moment_μB": 0.95}, "structure": {"cell": {"a": 5.89}, "sites": [["Co", "8c", 0.25, 0.25, 0.25], ["V", "4a", 0, 0, 0], ["Ga", "4b", 0.5, 0.5, 0.5]], "relaxed_in": "vdW-DF2", "starting_structure": "a measured one from the Crystallography Open Database", "before_relaxation": {"space_group": "Fm-3m", "cell": {"a": 5.782}, "sites": [["Co", "8c", 0.25, 0.25, 0.25], ["V", "4a", 0, 0, 0], ["Ga", "4b", 0.5, 0.5, 0.5]]}}, "measured": ["Measured at an unlisted temperature: a = 5.782 Å (Dopovidi Akademii Nauk Ukrains'koi RSR, page 1329, 1962; COD 1524871). The relaxed volume is 5.7% larger."], "notes_on_the_results": {"notes": ["Relaxed Co₂VGa: space group Fm-3m, 4 atoms in the primitive cell, 12.77 Å³ per atom, 7.75 g/cm³", "Neighbours: Co has 4 Ga at 2.55 Å, 4 V at 2.55 Å and 6 Co at 2.95 Å. V has 8 Co at 2.55 Å and 6 Ga at 2.95 Å. Ga has 8 Co at 2.55 Å and 6 V at 2.95 Å.", "Formation energy: −0.185 eV per atom, from ferromagnetic hcp Co (space group P6_3/mmc), bcc V (space group Im-3m) and α-Ga (space group Cmce).", "Magnetism: ferromagnetic, with a net moment of 2.00 μB per formula unit (μ₀M = 0.456 T). The moments within atomic spheres, whose radii are about 0.4 of each atom's shortest bond and so grow with it, are Co 0.95, V 0.19 μB.", "This is the lowest state found from eight collinear starts. On the structure relaxed from parallel spins, rougher runs with fewer k-points give the states these energies in meV per Co, by the share of Co–Co pairs that are opposed: parallel, 0; 1/6 at 2.94 Å, +46; 2/3 at 2.94 Å, +78; half at 2.94 Å, +80; all at 2.94 Å (0.2 μB on Co), +134. With each relaxed and with the full k-points, the best other state of short period lies 76 meV per Co higher. An order that turns over less often, as with two layers up and two down, or unevenly, as with one spin in four, lies closer to parallel spins, at +46 meV per Co in the rougher runs, but isn't counted as the best other state. The list leaves out further states, from +81 up.", "Band gap (vdW-DF2): none, so it is a metal. The density of states at the Fermi level, averaged over about 0.1 eV, is 0.39 per eV per atom. Its spin polarisation is 100%, in favour of the majority spin. It is a half-metal: the minority spin has a gap of 0.28 eV, with the Fermi level 0.15 eV above the gap's lower edge."]}, "run_times": {"this_calculation": ["VASP, vdW-DF2 single point, 9 runs: from 32 s (4 atoms, 5×5×5 k-mesh, spin-polarised, light settings) to 4.5 min (8 atoms, 490 k-points, spin-polarised) on 16 vCPUs (AMD EPYC), summing to 14 min.", "VASP, vdW-DF2 single point (16 atoms, 128 k-points, spin-polarised, light settings): 4.1 min on 32 vCPUs (Intel Xeon).", "The learned potential PET-OMat, finite-difference Hessian to precondition DFT's relaxation, 7 runs: from 10 s (8 atoms) to 12 s (4 atoms) on 4 vCPUs (AMD EPYC), summing to 76 s.", "VASP, vdW-DF2 relaxation, 7 runs: from 2.5 min (4 atoms, 7×7×7 k-mesh, spin-polarised, 3 steps) to 21 min (8 atoms, 245 k-points, spin-polarised, 10 steps) on 16 vCPUs (AMD EPYC), summing to 65 min.", "VASP, vdW-DF2 single point with band energies (4 atoms, 13×13×13 k-mesh, bands at 113 k-points, spin-polarised): 1.9 min on 16 vCPUs (AMD EPYC).", "Together these used 24 vCPU-hours."]}}